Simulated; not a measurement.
{"formula": "Tl2Cr2US6", "space_group": "C2/m", "property": "effective masses", "method": {"name": "r²SCAN without spin–orbit coupling or phonons, as the bare bands' conductivity masses, averaged over each edge's carriers at 300 K", "program": "The DFT code and BoltzTraP2 26.3.1", "known_error": "We have no test on magnets or on bands as narrow as its holes', whose masses depend strongly on the functional, and whose real carriers often hop as small polarons."}, "notes": ["A carrier's mass is the harmonic mean over directions.", "The distance to the next band is the least at one k-point, among the states within 0.1 eV of the edge.", "The moments are held in their order, which a real crystal may have lost at 300 K. Another order, even of nearly the same energy, can halve or double a heavy mass.", "Values are capped at 50 mₑ. A heavier mass is only rough, and the interpolation's noise can make it far too light.", "The magnetic cell is 4 times as large as the crystal's primitive cell. That folds the bands, so the next band can be the same one, brought from another wavevector.", "In reality an actinide's 5f bands are much changed by spin–orbit coupling and by correlation, which are left out, so the figures for any edge that is made of them are only a rough guide.", "The remaining notes are on the crystal's structure and ground state.", "A partly filled 5f shell has several states in r²SCAN, and a calculation can end in one that is up to 0.1 eV per atom above the lowest, with another gap and another ranking of the magnetic orders.", "The ground state's moments on uranium are the spins alone, without the orbital moments that spin–orbit coupling brings. The real moments on uranium, and their order, may be quite different, or they may vanish.", "r²SCAN puts the filled 5f levels of uranium too high and the empty ones too low, so the real gap may be much wider than r²SCAN's.", "The ground state's band edges weren't searched for again with spin–orbit coupling, so its gap with that may be too wide. The ground state's two gaps alone don't show whether spin–orbit coupling has inverted the bands.", "r²SCAN can choose the wrong magnetic order, or give one to a crystal that really has none."], "caution": "Some of these results are doubtful; see the notes after them.", "structure": {"cell": {"a": 6.297, "b": 11.089, "c": 7.839, "beta": 104.63}, "sites": [["Tl", "4g", 0, 0.1598, 0], ["Cr", "4h", 0, 0.3334, 0.5], ["U", "2c", 0, 0, 0.5], ["S", "4i", 0.3062, 0, 0.3175], ["S", "8j", 0.2357, 0.1815, 0.6821]], "relaxed_in": "r²SCAN", "starting_structure": "a calculated one from the Alexandria database"}, "values": {"electron_mass_mₑ": 1.3, "electron_masses_by_direction_mₑ": {"along a": 0.82, "along b": 0.96, "normal to the ab plane": "over 50"}, "electron_density_of_states_mass_mₑ": 1.7, "effective_density_of_conduction_states_at_300_K_per_cm3": 5.7e+19, "distance_to_the_next_conduction_band_of_its_spin_eV": 0.07, "hole_mass_mₑ": 4.3, "hole_masses_by_direction_mₑ": {"along a": 1.8, "along b": 6.6, "normal to the ab plane": "over 50"}, "hole_density_of_states_mass_mₑ": 4.4, "effective_density_of_valence_states_at_300_K_per_cm3": 2.3e+20, "distance_to_the_next_valence_band_of_its_spin_eV": 0.01}, "ground_state": {"method": "r²SCAN", "program": "dft", "energy_above_hull_meV_per_atom": 28, "magnetic_order": "antiferromagnetic"}, "notes_on_the_results": {"notes": ["Electrons: 0.82 mₑ along a, 0.96 along b and 240 normal to the ab plane, with a harmonic mean of 1.32. Their density-of-states mass, with all bands and valleys, is 1.73 mₑ. At the edge's own wavevector, the next band of its spin lies 0.21 eV higher. Among the states within 0.1 eV of the edge, that vertical distance falls to about 0.07 eV.", "Holes: 1.84 mₑ along a, 6.62 along b and over 3400 normal to the ab plane, with a harmonic mean of 4.32. Their density-of-states mass, with all bands and valleys, is 4.37 mₑ. At the edge's own wavevector, the next band of its spin lies 0.05 eV lower. Among the states within 0.1 eV of the edge, that vertical distance falls to about 0.01 eV.", "The gap of these bands, 0.23 eV, is well under HSE06's, 1.54, so their edges may be other states than the real ones, or have other shapes.", "The real crystal may be a metal, without these band edges."]}, "run_times": {"this_property": ["r²SCAN single point with band energies, 8 runs (44 atoms, 40 k-points, spin-polarised): from 45 s (bands at 2 k-points) to 20 min (bands at 233 k-points) on 16 vCPUs, summing to 43 min.", "BoltzTraP2, band interpolation and Boltzmann transport (44 atoms, 14 bands, 345 irreducible k-points): 3 s on 4 vCPUs (Intel Xeon).", "Together these used 11 vCPU-hours."]}}